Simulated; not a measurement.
{"formula": "Sr8PdGa2", "space_group": "C2/m", "property": "Bader charges", "method": {"name": "r²SCAN, with Bader's analysis of the density", "program": "our DFT code", "known_error": "In our tests on over 100 crystals, our DFT code's and VASP's mean charges of an element differed by 0.01 e in the median, and by about 0.3 e at most, in perchlorates, where our DFT code's match a calculation with all the electrons."}, "notes": ["Sites are numbered by element in the order of the structure's list, and are given only where an element's atoms differ by 0.05 e or more.", "A Bader charge is not an oxidation state: in a salt it's usually smaller, and in an alloy it also counts how the atoms share the space.", "Our own script averages the atoms' charges, and gives any maximum of the density on a bond between two like atoms of a non-metal or metalloid to those atoms."], "caution": "Some of these results are doubtful; see the notes after them.", "structure": {"cell": {"a": 20.135, "b": 5.559, "c": 7.667, "beta": 106.26}, "sites": [["Sr", "4i", 0.0937, 0, 0.4271], ["Sr", "4i", 0.163, 0, 0.9615], ["Sr", "4i", 0.289, 0, 0.6832], ["Sr", "4i", 0.465, 0, 0.1961], ["Pd", "2a", 0, 0, 0], ["Ga", "4i", 0.3143, 0, 0.2851]], "relaxed_in": "r²SCAN", "starting_structure": "a calculated one from the Alexandria database"}, "values": {"mean_charges_e": null}, "ground_state": {"method": "r²SCAN", "program": "our DFT code", "energy_above_hull_meV_per_atom": 71, "magnetic_order": "ferromagnetic", "kind_of_order_is_decided_in_this_method": false}, "notes_on_the_results": {"notes": ["A run for this analysis departs from the ground state's: a moment differs by 0.50 μB. So one of the two isn't converged, or they are in different states. For that reason its figures, which follow, don't count as the crystal's values.", "Bader charges, in e, as each element's mean: Sr +1.04, Pd −2.90 and Ga −2.73.", "Where an element's atoms differ, their charges by site are: Sr1 +0.93, Sr2 +1.14, Sr3 +1.06 and Sr4 +1.05.", "The atoms' regions have mean volumes, in Å³, of: Sr 27.9, Pd 64.6 and Ga 62.1.", "The remaining notes are on the crystal's structure and ground state.", "The magnetic order is undecided, since no order with opposed spins was tried. DFT often gives a metal weak moments that the real one lacks, so this one's may not be real."]}, "run_times": {"this_property": ["Our DFT code, r²SCAN single point with Bader charges, 2 runs (11 atoms, 243 k-points, spin-polarised): 1.7 to 2.9 min each on 16 vCPUs (Intel Xeon)."]}}